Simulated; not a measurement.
{"formula": "RbNbSi3O9", "space_group": "P-6c2", "property": "refractive index and optical absorption", "method": {"name": "r²SCAN by independent particles, moved to HSE06's gap, without excitons, local fields, phonons or spin–orbit coupling", "program": "dft", "known_error": "In our tests on 54 crystals with direct gaps over 1.2 eV, it missed the refractive index measured below the gap by 3% on average, while Abbe numbers were about a quarter too high, and absorption near the edge was often only half the measured."}, "notes": ["The onsets share the error of HSE06's gap. In our tests on 35 oxides of early transition metals to which it gave over 4 eV, HSE06's gap was always wider than the measured one, mostly an edge of absorption, by 1.0 eV on average.", "The remaining notes are on the crystal's structure and ground state.", "In a wide-gap oxide of Ti, V, Nb, Ta, Mo or W, the gap in r²SCAN is typically 0 to 15% below the measured edge of absorption, by our tests."], "values": {"refractive_index_at_long_wavelengths": 1.69, "electronic_permittivity": 2.87, "refractive_index_at_589_nm": 1.72, "refractive_index_at_589_nm_by_polarisation": {"across c": 1.7, "along c": 1.75}, "birefringence_at_long_wavelengths": 0.039, "birefringence_at_589_nm": 0.046, "abbe_number": 37, "onset_of_direct_absorption_at_1_per_μm_eV": 5.16, "onset_above_band_gap_eV": 0.02, "onset_of_direct_absorption_at_10_per_μm_eV": 5.34, "direct_absorption_at_589_nm_per_μm": 0, "efficiency_of_an_ideal_solar_cell_0.5_μm_thick_by_direct_absorption_percent": 0.0}, "structure": {"cell": {"a": 6.863, "c": 9.859}, "sites": [["Rb", "2a", 0, 0, 0], ["Nb", "2c", "1/3", "2/3", 0], ["Si", "6k", 0.4588, 0.0528, 0.25], ["O", "6k", 0.4196, 0.2694, 0.25], ["O", "12l", 0.094, 0.4372, 0.1157]], "relaxed_in": "r²SCAN", "starting_structure": "a guess, made by putting other elements into another crystal's structure, and relaxing or resizing it with learned potentials"}, "ground_state": {"method": "r²SCAN", "program": "dft", "energy_above_hull_meV_per_atom": 0, "magnetic_order": "none"}, "notes_on_the_results": {"notes": ["Every transition is moved up by 1.14 eV, which makes the least direct gap 5.15 eV, as in HSE06. That is also its band gap, to within 0.02 eV.", "The transition across r²SCAN's least direct gap, at M, is weak: its Kane energy 2|p|²/m is 0.13 eV, as a mean over polarisations (0.00 across c and 0.39 along c). The first transition at that point whose mean Kane energy is 1 eV or more lies 1.33 eV higher.", "Some polarisation reaches 1 per μm at 5.15 eV, and at 5.31 eV all of them do, a spread of 0.16 eV. By axis, it is first reached at 5.31 eV across c and 5.15 eV along c.", "Up to 12 eV, the mean ε₂, smoothed by 0.1 eV, has peaks of 1.0 at 5.4 eV and 3.9 at 6.7 eV."]}, "run_times": {"this_property": ["HSE06 single point with band energies (28 atoms, 18 k-points, bands at 2 k-points): 54 s on 16 vCPUs (Intel Xeon).", "r²SCAN single point with independent-particle optics (28 atoms, 48 k-points, 184 bands, k·p interpolation between the k-points): 1.7 min on 4 vCPUs (Intel Xeon).", "r²SCAN single point with independent-particle optics (28 atoms, 48 k-points, 1 k-point for the optics, 59 empty bands): 47 s on 4 vCPUs (Intel Xeon).", "Together these used 24 vCPU-minutes."]}}